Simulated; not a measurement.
{"material": "PbSn₀.₅Ti₀.₅O₃/PbTiO₃ on SrTiO₃(001)", "family": "junctions of perovskite oxides", "design": {"substrate": "SrTiO3", "face": "001", "first": "PbSn0.5Ti0.5O3", "second": "PbTiO3"}, "junction": "PbSn₀.₅Ti₀.₅O₃/PbTiO₃ on SrTiO₃(001)", "structure": "perovskite", "substrate": "SrTiO₃", "face": "(001)", "method": {"program": "dft", "version": "0.2.0 for most permittivities and relaxations of superlattices", "settings": "PAW at 520 eV. Each layer is relaxed in r²SCAN as a strained bulk crystal. Its band edges are those of a dielectric-dependent hybrid, which is PBE0 with its share of exact exchange set once to the inverse of the layer's electronic permittivity in r²SCAN. r²SCAN adds the shifts from a finer k-mesh and from spin–orbit coupling. The potentials at the atoms of an r²SCAN superlattice line up the two layers, whose middles are held while the interfaces relax, and the barriers are the mean of its two interfaces'."}, "check_against_measurements": {"summary": "The barrier for holes was compared with five measured junctions (Schafranek et al., 2011; Treske et al., 2015; Baniecki et al., 2017; Kim et al., 2019; Hoffmann et al., 2026), which are too few for a verdict. Two of the five are photoemission values that their authors think 0.3 and 0.4 eV too small, and two more junctions were left out since laboratories disagree. Its mean error was 0.58 eV in a value, more than the measured values' mean size of 0.34 eV, and 0.43 eV in a change between two junctions, which beats predicting no change (0.73 eV) only through one of the five. Two barriers calculated as 1.1 eV were measured as 0.16 and 0.30 eV, and one calculated as −0.54 eV as 0.15 eV. HSE06, which hadn't been chosen beforehand, did better on the same five, with 0.37 eV in a value and 0.16 eV in a change. The barrier for electrons did worse than predicting no change, with a mean error of 1.2 eV on six junctions, whose values were derived from valence offsets and gaps, or from tunnelling fits that their authors call underestimates (Kim et al., 2017 and 2019; Cho et al., 2021). Alloys and the gaps are unchecked.", "properties": {"barrier for holes": {"bar": "missed, with too few cases, an error in a change of 0.43 eV, against a bar of 0.35 and 0.73 for predicting no change, and an error in a value of 0.58 eV, against a bar of 0.17", "least_change_taken_as_resolved": "0.75 eV"}}, "failed": {"barrier for electrons": "an error in a change of 0.83 eV, against a bar of 0.13 and 0.27 for predicting no change"}}, "warnings": "An alloy is one small ordered cell, the interfaces are undoped, and the atoms don't vibrate. Whether a layer could be grown, or would relax its strain, separate or take another structure, is untested. Each bulk layer keeps a centre of inversion, so a ferroelectric is calculated unpolarised. The superlattice's free planes can polarise. In five junctions with a titanate, barring their moves in the plane changed the r²SCAN line-up by up to 0.05 eV. Relaxed in the DFT code's r²SCAN, eleven alloys' lattice constants lay from 0.1% below to 0.8% above the interpolated ones, so an alloy's strains can be out by that much. Two B cations in equal amounts are in rock-salt order, whose gap may be far from a random alloy's. The layers share an AO plane at one interface and a BO₂ plane at the other, and the barriers are the mean of the two. Those planes leave no charge even where the cations' valences differ, so any electron gas is left out.", "definitions": "The barrier for electrons is the second layer's conduction edge less the first's, and that for holes is the first's valence edge less the second's. Of the four methods, the last is the result, and the only one that the check against measurements speaks of. The substrate only sets the lattice in the plane. Strain is positive under tension, against a lattice that in an alloy is interpolated linearly between calculated ones.", "barriers_from_the_first_layer_into_the_second_eV": {"r²SCAN": {"electrons": -0.731, "holes": -0.078}, "HSE06": {"electrons": -0.511, "holes": -0.137}, "dielectric-dependent hybrid": {"electrons": -0.627, "holes": -0.214}, "that hybrid with spin–orbit coupling": {"electrons": -0.451, "holes": -0.217}}, "calculated_alignment": "straddling (type I)", "layers": [{"material": "PbSn₀.₅Ti₀.₅O₃", "is_an_ordered_model_of_an_alloy": true, "strains_along_the_cell_vectors_in_the_plane_percent": [-2.44, -2.44], "principal_strains_in_the_plane_percent": [-2.44, -2.44], "strain_along_the_growth_percent": 2.69, "mean_bonds_A": {"Sn–O": 2.052, "Ti–O": 1.961}, "mean_B_O_B_angles_degrees": {"in the plane": 160.8, "across the plane": 174.0}, "electronic_permittivity_r2scan": 6.39, "share_of_exact_exchange": 0.157, "orbitals_of_the_edges_r2scan": {"valence": {"O 2p": 0.706, "Pb 6s": 0.281}, "conduction": {"O 2s": 0.202, "O 2p": 0.035, "Sn 5s": 0.097, "Ti 4s": 0.005, "Ti 3d": 0.334, "Pb 6p": 0.324}}, "gap_eV": {"r²SCAN": 2.618, "HSE06": 3.269, "dielectric-dependent hybrid": 3.283, "that hybrid with spin–orbit coupling": 3.077}, "structure_before_relaxing_A": {"symbols": ["O", "O", "O", "O", "O", "O", "O", "O", "O", "O", "O", "O", "Sn", "Ti", "Ti", "Sn", "Pb", "Pb", "Pb", "Pb"], "cell": [[5.524, 0.0, 0.0], [0.0, 5.524, 0.0], [0.0, 0.0, 8.126425]], "positions": [[1.2429, 1.5191, -0.203168], [4.0049, 1.2429, 0.203168], [1.5191, 4.2811, -0.203168], [4.2811, 4.0049, 0.203168], [0.27619, 0.0, 2.031606], [2.48581, 2.762, 2.031606], [1.5191, 1.2429, 4.26638], [4.2811, 1.5191, 3.860045], [1.2429, 4.0049, 4.26638], [4.0049, 4.2811, 3.860045], [-0.27619, 0.0, 6.094819], [3.03819, 2.762, 6.094819], [0.0, 0.0, 0.0], [2.762, 2.762, 0.0], [0.0, 0.0, 4.063213], [2.762, 2.762, 4.063213], [2.762, 0.0, 2.031606], [0.0, 2.762, 2.031606], [2.762, 0.0, 6.094819], [0.0, 2.762, 6.094819]]}, "structure_after_relaxing_A": {"symbols": ["O", "O", "O", "O", "O", "O", "O", "O", "O", "O", "O", "O", "Sn", "Ti", "Ti", "Sn", "Pb", "Pb", "Pb", "Pb"], "cell": [[5.524, 0.0, 0.0], [0.0, 5.524, 0.0], [-0.00013, -0.042769, 8.222446]], "positions": [[1.183617, 1.603491, 8.211099], [3.879224, 1.18643, 0.073801], [1.644646, 4.294801, 8.148644], [4.340254, 3.877739, 0.011347], [0.080358, -0.082265, 2.09527], [2.681577, 2.82288, 2.015953], [1.578189, 1.094354, 4.12257], [4.406711, 1.554185, 4.037422], [1.117159, 3.927045, 4.185024], [3.945682, 4.386876, 4.099876], [5.443512, 0.039495, 6.127175], [2.842294, 2.65835, 6.206493], [0.0, 0.0, -0.0], [2.762, 2.762, 0.0], [-6.5e-05, -0.021385, 4.111223], [2.761935, 2.740615, 4.111223], [2.739573, -0.035572, 2.059799], [0.022362, 2.776188, 2.051424], [2.784297, -0.007197, 6.162647], [-0.022492, 2.705043, 6.171022]]}}, {"material": "PbTiO₃", "is_an_ordered_model_of_an_alloy": false, "strains_along_the_cell_vectors_in_the_plane_percent": [-0.72, -0.72], "principal_strains_in_the_plane_percent": [-0.72, -0.72], "strain_along_the_growth_percent": 0.75, "mean_bonds_A": {"Ti–O": 1.966}, "mean_B_O_B_angles_degrees": {"in the plane": 171.3, "across the plane": 179.8}, "electronic_permittivity_r2scan": 7.59, "share_of_exact_exchange": 0.132, "orbitals_of_the_edges_r2scan": {"valence": {"O 2p": 0.729, "Pb 6s": 0.269}, "conduction": {"Ti 3d": 0.999}}, "gap_eV": {"r²SCAN": 1.809, "HSE06": 2.621, "dielectric-dependent hybrid": 2.442, "that hybrid with spin–orbit coupling": 2.41}, "structure_before_relaxing_A": {"symbols": ["O", "O", "O", "O", "O", "O", "O", "O", "O", "O", "O", "O", "Ti", "Ti", "Ti", "Ti", "Pb", "Pb", "Pb", "Pb"], "cell": [[5.524, 0.0, 0.0], [0.0, 5.524, 0.0], [0.0, 0.0, 7.903139]], "positions": [[1.2429, 1.5191, -0.197571], [4.0049, 1.2429, 0.197571], [1.5191, 4.2811, -0.197571], [4.2811, 4.0049, 0.197571], [0.276211, 0.0, 1.975785], [2.485789, 2.762, 1.975785], [1.5191, 1.2429, 4.14914], [4.2811, 1.5191, 3.753999], [1.2429, 4.0049, 4.14914], [4.0049, 4.2811, 3.753999], [-0.276211, 0.0, 5.927354], [3.038211, 2.762, 5.927354], [0.0, 0.0, 0.0], [2.762, 2.762, 0.0], [0.0, 0.0, 3.951569], [2.762, 2.762, 3.951569], [2.762, 0.0, 1.975785], [0.0, 2.762, 1.975785], [2.762, 0.0, 5.927354], [0.0, 2.762, 5.927354]]}, "structure_after_relaxing_A": {"symbols": ["O", "O", "O", "O", "O", "O", "O", "O", "O", "O", "O", "O", "Ti", "Ti", "Ti", "Ti", "Pb", "Pb", "Pb", "Pb"], "cell": [[5.524, 0.0, 0.0], [0.0, 5.524, 0.0], [0.0, -0.000672, 7.927784]], "positions": [[1.275947, 1.485381, 7.925175], [4.037947, 1.275946, 0.002609], [1.486053, 4.247381, 7.925175], [4.248053, 4.037946, 0.002609], [0.004009, -0.000168, 1.981946], [2.757991, 2.761832, 1.981946], [1.486053, 1.27561, 3.966501], [4.248053, 1.485717, 3.961283], [1.275947, 4.03761, 3.966501], [4.037947, 4.247717, 3.961283], [5.519991, -0.000504, 5.945838], [2.766009, 2.761496, 5.945838], [-0.0, -0.0, -0.0], [2.762, 2.762, -0.0], [0.0, -0.000336, 3.963892], [2.762, 2.761664, 3.963892], [2.761705, -0.000168, 1.981946], [0.000295, 2.761832, 1.981946], [2.762295, -0.000504, 5.945838], [-0.000295, 2.761496, 5.945838]]}}], "superlattice": {"thicknesses_A": {"PbSn₀.₅Ti₀.₅O₃": 22.6, "PbTiO₃": 25.8}, "atoms_held": [1, 3, 6, 8, 11, 14, 17, 20, 23, 26, 29, 31, 34, 36, 39, 42, 45, 48, 51, 53, 56, 59, 63, 66, 70, 73, 76, 79, 82, 85, 89, 92, 95, 98, 102, 105, 108, 111, 115, 118], "structure_before_relaxing_A": {"symbols": ["O", "O", "O", "O", "O", "O", "O", "O", "O", "O", "O", "O", "O", "O", "O", "O", "O", "O", "O", "O", "O", "O", "O", "O", "O", "O", "O", "O", "O", "O", "O", "O", "O", "Sn", "Sn", "Sn", "Ti", "Ti", "Ti", "Ti", "Ti", "Sn", "Sn", "Sn", "Pb", "Pb", "Pb", "Pb", "Pb", "Pb", "Pb", "Pb", "Pb", "Pb", "Pb", "O", "O", "O", "O", "O", "O", "O", "O", "O", "O", "O", "O", "O", "O", "O", "O", "O", "O", "O", "O", "O", "O", "O", "O", "O", "O", "O", "O", "O", "O", "O", "O", "O", "O", "O", "O", "O", "O", "O", "Ti", "Ti", "Ti", "Ti", "Ti", "Ti", "Ti", "Ti", "Ti", "Ti", "Ti", "Ti", "Ti", "Pb", "Pb", "Pb", "Pb", "Pb", "Pb", "Pb", "Pb", "Pb", "Pb", "Pb", "Pb", "Pb"], "cell": [[5.524, 0.0, 0.0], [0.0, 5.524, 0.0], [-0.000357, -0.119799, 48.377025]], "positions": [[1.183389, 1.526462, 48.365678], [1.183617, 1.603491, 8.211099], [1.183487, 1.560722, 16.433545], [3.879094, 1.143661, 8.296247], [3.878964, 1.100892, 16.518693], [1.644418, 4.217772, 48.303223], [1.644646, 4.294801, 8.148644], [1.644516, 4.252032, 16.37109], [4.340124, 3.83497, 8.233793], [4.339994, 3.792201, 16.456239], [0.080358, 5.441735, 2.09527], [0.080228, 5.398966, 10.317716], [0.080098, 5.356197, 18.540162], [2.681577, 2.82288, 2.015953], [2.681447, 2.780111, 10.238399], [2.681317, 2.737342, 18.460845], [1.578189, 1.094354, 4.12257], [1.578059, 1.051585, 12.345016], [1.577929, 1.008816, 20.567462], [4.406711, 1.554185, 4.037422], [4.406581, 1.511416, 12.259868], [4.406451, 1.468647, 20.482314], [1.117159, 3.927045, 4.185024], [1.117029, 3.884276, 12.40747], [1.116899, 3.841507, 20.629916], [3.945682, 4.386876, 4.099876], [3.945552, 4.344107, 12.322322], [3.945422, 4.301338, 20.544768], [5.443512, 0.039495, 6.127175], [5.443382, -0.003274, 14.349621], [2.842294, 2.65835, 6.206493], [2.842164, 2.615581, 14.428939], [2.842034, 2.572812, 22.651385], [-0.0, 0.0, 0.0], [5.52387, 5.481231, 8.222446], [5.52374, 5.438462, 16.444892], [2.76187, 2.719231, 8.222446], [2.76174, 2.676462, 16.444892], [5.523935, 5.502615, 4.111223], [5.523805, 5.459846, 12.333669], [5.523675, 5.417077, 20.556115], [2.761935, 2.740615, 4.111223], [2.761805, 2.697846, 12.333669], [2.761675, 2.655077, 20.556115], [2.739573, 5.488428, 2.059799], [2.739443, 5.445659, 10.282245], [2.739313, 5.40289, 18.504691], [0.022362, 2.776188, 2.051424], [0.022232, 2.733419, 10.27387], [0.022102, 2.69065, 18.496316], [2.784297, -0.007197, 6.162647], [2.784167, 5.474034, 14.385093], [5.501508, 2.705043, 6.171022], [5.501378, 2.662274, 14.393468], [5.501248, 2.619505, 22.615914], [1.27559, 1.36827, 24.591063], [1.27559, 1.367598, 32.518848], [1.27559, 1.366926, 40.446632], [4.03759, 1.158163, 24.596281], [4.03759, 1.157491, 32.524066], [4.03759, 1.156819, 40.45185], [4.037947, 1.275946, 0.002609], [1.485696, 4.13027, 24.591063], [1.485696, 4.129598, 32.518848], [1.485696, 4.128926, 40.446632], [4.247695, 3.920163, 24.596281], [4.247695, 3.919491, 32.524066], [4.247695, 3.918819, 40.45185], [4.248053, 4.037946, 0.002609], [0.003652, 5.406049, 26.575618], [0.003652, 5.405377, 34.503402], [0.003652, 5.404705, 42.431186], [2.757634, 2.644049, 26.575618], [2.757634, 2.643377, 34.503402], [2.757634, 2.642705, 42.431186], [1.485696, 1.157827, 28.560173], [1.485696, 1.157155, 36.487958], [1.485696, 1.156483, 44.415741], [4.247695, 1.367934, 28.554956], [4.247695, 1.367262, 36.48274], [4.247695, 1.36659, 44.410524], [1.27559, 3.919827, 28.560173], [1.27559, 3.919155, 36.487958], [1.27559, 3.918483, 44.415741], [4.03759, 4.129934, 28.554956], [4.03759, 4.129262, 36.48274], [4.03759, 4.12859, 44.410524], [5.519634, 5.406385, 22.611726], [5.519634, 5.405713, 30.53951], [5.519634, 5.405041, 38.467294], [5.519634, 5.404369, 46.395078], [2.765651, 2.643713, 30.53951], [2.765651, 2.643041, 38.467294], [2.765651, 2.642369, 46.395078], [5.523643, 5.406217, 24.593672], [5.523642, 5.405545, 32.521456], [5.523642, 5.404873, 40.44924], [2.761642, 2.644217, 24.593672], [2.761642, 2.643545, 32.521456], [2.761642, 2.642873, 40.44924], [2.762, 2.762, 0.0], [5.523643, 5.405881, 28.557564], [5.523642, 5.405209, 36.485348], [5.523643, 5.404537, 44.413132], [2.761642, 2.643881, 28.557564], [2.761642, 2.643209, 36.485348], [2.761642, 2.642537, 44.413132], [2.761348, 5.406049, 26.575618], [2.761348, 5.405377, 34.503402], [2.761348, 5.404705, 42.431186], [-6.2e-05, 2.644049, 26.575618], [-6.2e-05, 2.643377, 34.503402], [-6.2e-05, 2.642705, 42.431186], [2.761938, 5.406385, 22.611726], [2.761938, 5.405713, 30.53951], [2.761938, 5.405041, 38.467294], [2.761937, 5.404369, 46.395078], [5.523348, 2.643713, 30.53951], [5.523348, 2.643041, 38.467294], [5.523348, 2.642369, 46.395078]]}, "structure_after_relaxing_A": {"symbols": ["O", "O", "O", "O", "O", "O", "O", "O", "O", "O", "O", "O", "O", "O", "O", "O", "O", "O", "O", "O", "O", "O", "O", "O", "O", "O", "O", "O", "O", "O", "O", "O", "O", "Sn", "Sn", "Sn", "Ti", "Ti", "Ti", "Ti", "Ti", "Sn", "Sn", "Sn", "Pb", "Pb", "Pb", "Pb", "Pb", "Pb", "Pb", "Pb", "Pb", "Pb", "Pb", "O", "O", "O", "O", "O", "O", "O", "O", "O", "O", "O", "O", "O", "O", "O", "O", "O", "O", "O", "O", "O", "O", "O", "O", "O", "O", "O", "O", "O", "O", "O", "O", "O", "O", "O", "O", "O", "O", "O", "Ti", "Ti", "Ti", "Ti", "Ti", "Ti", "Ti", "Ti", "Ti", "Ti", "Ti", "Ti", "Ti", "Pb", "Pb", "Pb", "Pb", "Pb", "Pb", "Pb", "Pb", "Pb", "Pb", "Pb", "Pb", "Pb"], "cell": [[5.524, 0.0, 0.0], [0.0, 5.524, 0.0], [-0.000357, -0.119799, 48.377025]], "positions": [[1.176584, 1.533874, 48.399446], [1.183617, 1.603491, 8.211099], [1.183009, 1.561455, 16.433417], [3.879094, 1.143661, 8.296247], [3.87593, 1.098065, 16.510581], [1.657776, 4.230995, 48.356993], [1.644646, 4.294801, 8.148644], [1.643753, 4.250356, 16.379289], [4.340124, 3.83497, 8.233793], [4.339973, 3.791131, 16.454756], [0.067314, 5.460268, 2.121678], [0.080228, 5.398966, 10.317716], [0.069439, 5.368048, 18.540992], [2.70015, 2.818435, 2.039867], [2.681447, 2.780111, 10.238399], [2.696525, 2.724411, 18.460974], [1.575892, 1.095233, 4.140556], [1.578059, 1.051585, 12.345016], [1.587924, 0.99992, 20.570929], [4.406269, 1.552464, 4.067441], [4.406581, 1.511416, 12.259868], [4.416944, 1.475598, 20.516785], [1.121594, 3.929852, 4.19043], [1.117029, 3.884276, 12.40747], [1.107018, 3.831441, 20.612991], [3.950036, 4.381834, 4.119748], [3.945552, 4.344107, 12.322322], [3.941612, 4.311103, 20.555189], [5.452093, 0.030497, 6.136691], [5.443382, -0.003274, 14.349621], [2.835217, 2.665436, 6.216501], [2.842164, 2.615581, 14.428939], [2.801704, 2.61956, 22.625832], [-0.000711, -0.00379, 0.043393], [5.52387, 5.481231, 8.222446], [5.523412, 5.438838, 16.446919], [2.76187, 2.719231, 8.222446], [2.763442, 2.675098, 16.440116], [5.52229, 5.501594, 4.133633], [5.523805, 5.459846, 12.333669], [5.522455, 5.421023, 20.568133], [2.761895, 2.737442, 4.126161], [2.761805, 2.697846, 12.333669], [2.763001, 2.655826, 20.547601], [2.737639, 5.474571, 2.080558], [2.739443, 5.445659, 10.282245], [2.738477, 5.406073, 18.505182], [0.012951, 2.762853, 2.076664], [0.022232, 2.733419, 10.27387], [0.019975, 2.691623, 18.499673], [2.780834, -0.011115, 6.17151], [2.784167, 5.474034, 14.385093], [5.505674, 2.709735, 6.178836], [5.501378, 2.662274, 14.393468], [5.514178, 2.654137, 22.63333], [1.291096, 1.354214, 24.594917], [1.27559, 1.367598, 32.518848], [1.277837, 1.363725, 40.438659], [4.053855, 1.174579, 24.628551], [4.03759, 1.157491, 32.524066], [4.043167, 1.1616, 40.452825], [3.875896, 1.183798, 0.072355], [1.466959, 4.116268, 24.571288], [1.485696, 4.129598, 32.518848], [1.483273, 4.129114, 40.429747], [4.233414, 3.941153, 24.603916], [4.247695, 3.919491, 32.524066], [4.245443, 3.923648, 40.444098], [4.346304, 3.86907, 0.033265], [0.017011, 5.398842, 26.578606], [0.003652, 5.405377, 34.503402], [0.015717, 5.392777, 42.41621], [2.743247, 2.661276, 26.574269], [2.757634, 2.643377, 34.503402], [2.744648, 2.655705, 42.41386], [1.485374, 1.161084, 28.56084], [1.485696, 1.157155, 36.487958], [1.468192, 1.180782, 44.386364], [4.244893, 1.370906, 28.543635], [4.247695, 1.367262, 36.48274], [4.228308, 1.352227, 44.356693], [1.274644, 3.920552, 28.571534], [1.27559, 3.919155, 36.487958], [1.298425, 3.94143, 44.41118], [4.035085, 4.131395, 28.554005], [4.03759, 4.129262, 36.48274], [4.057269, 4.110363, 44.380799], [5.494691, 5.438735, 22.588502], [5.514702, 5.411276, 30.539857], [5.519634, 5.405041, 38.467294], [5.490489, 5.435973, 46.349143], [2.769819, 2.641394, 30.539273], [2.765651, 2.643041, 38.467294], [2.787876, 2.623054, 46.389219], [5.512348, 5.417402, 24.5746], [5.523642, 5.405545, 32.521456], [5.526338, 5.406258, 40.432996], [2.753071, 2.654958, 24.610269], [2.761642, 2.643545, 32.521456], [2.762352, 2.646328, 40.449581], [2.760761, 2.75302, 0.021498], [5.52436, 5.408037, 28.547278], [5.523642, 5.405209, 36.485348], [5.517395, 5.395699, 44.37427], [2.759887, 2.648394, 28.565843], [2.761642, 2.643209, 36.485348], [2.757818, 2.631131, 44.406563], [2.756632, 5.408662, 26.578232], [2.761348, 5.405377, 34.503402], [2.759028, 5.404748, 42.412919], [-0.003712, 2.64705, 26.578314], [-6.2e-05, 2.643377, 34.503402], [-0.001254, 2.643811, 42.412359], [2.758187, 5.4249, 22.630995], [2.762318, 5.407916, 30.539727], [2.761938, 5.405041, 38.467294], [2.764482, 5.396025, 46.342431], [5.521327, 2.643463, 30.539972], [5.523348, 2.643041, 38.467294], [5.517976, 2.631549, 46.343687]]}}, "run_times": ["r²SCAN relaxation of a strained layer in the DFT code, 4 runs (20 atoms): 28 to 89 s each on 16 vCPUs (AMD EPYC, Intel Xeon).", "r²SCAN bands and permittivity of a strained layer in the DFT code, 2 runs (20 atoms): 92 to 157 s each on 16 vCPUs (AMD EPYC, Intel Xeon).", "r²SCAN, HSE06, dielectric-dependent hybrid and spin–orbit levels of a strained layer in the DFT code, 2 runs (20 atoms): 142 to 160 s each on 16 vCPUs (AMD EPYC).", "r²SCAN relaxation of the superlattice (120 atoms): 184 s on 16 vCPUs (AMD EPYC)."]}